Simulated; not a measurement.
{"step": "cyclo[CH(SiCl)CHCHCHCH]* → cyclo[CH(Si)CHCHCHCH]* + Cl*", "face": "HfSi(210)", "about": "Part of a network of reactions for the thermal atomic layer deposition of HfSi on itself. The slab was cut from the crystal at rev-vdW-DF2's lattice (a = 6.878, b = 3.778, c = 5.234 Å), and is 6.0 Å thick, with its lowest 42% of atoms held and Si outermost. In rev-vdW-DF2 it had the lowest surface energy of 39 endings of 9 low-index faces that aren't polar, each in its smallest cell, at chemical potentials midway between those of the film's equilibria with its two neighbouring solids. In rev-vdW-DF2's tests of this slab with Cl, CO and an adatom, a finer k-mesh than the energies' moved an energy of adsorption by up to 0.004 eV (0.2%), a wider cell (where the site was the same) by 0.009 eV (0.5%), and more held layers by 0.07 eV (4.1%), where the percentages are of those energies' mean size.", "method": "Plane-wave PAW DFT in our DFT code. rev-vdW-DF2 made the structures and vibrations, from starts that learned potentials proposed, and r²SCAN+rVV10, optB88-vdW and RPBE are single points on those structures. optB88-vdW is close kin to rev-vdW-DF2, so their agreement shows little, and RPBE has no dispersion, so it binds large fragments too weakly. A star marks what is adsorbed. Each fragment is alone in its cell on a clean face, where a film that grows is crowded and rough. Energies are electronic, with no zero-point energy unless they say so. The slab is Hf24Si24, with its lowest 20 atoms held, in a cell of 1.07 nm² by 22.5 Å, with a dipole correction. Its k-mesh is 2×2 shifted for structures and 3×3 for energies, which are extrapolated from a Gaussian smearing of 0.2 eV. Each energy had a search for lower electronic states. rev-vdW-DF2's also tested for a magnet, and the other methods have spin only where it found one. Wavenumbers are with the slab held still, so by the reduced mass the stretch of a bond to one of its atoms is too low, by up to about half where that atom is much the lighter. Reactants and products are each at their lowest found, and apart, from runs that aren't among those timed here. Atoms count as bonded within 1.22 times the sum of their covalent radii plus 0.1 Å, and hollows of different stacking aren't told apart.", "search": "The learned potential PET-MAD began 18 scans and 40 guesses with the bonds half made, and refined the lowest, which it also tried at 24 other places. Another learned potential climbed from 32 copies of the lowest tops. DFT tried 4 of the lowest paths, and a lower one may exist. Moves between sites and conformers are taken to be faster than the step. One calculator jumped between all these structures, which is the likely cause of any warning on its trajectory's energy.", "known_errors": ["Against 15 barriers of small molecules on Ru, Rh, Ir and NiAl, derived from measurements (three are those of functionals that match molecular beams, one of them RPBE), the mean absolute error was 0.41 eV (46% of the mean size) in rev-vdW-DF2, 0.50 (55%) in r²SCAN+rVV10, 0.35 (39%) in optB88-vdW and 0.16 (18%) in RPBE. On average rev-vdW-DF2 put the 7 from the gas 0.56 eV (77%) too low, the 5 splittings on the surface 0.29 eV (31%) too low and the 3 recombinations 0.28 eV (22%) too high. In rev-vdW-DF2, 29 differences between them of over 0.2 eV (0.87 on average) were 58% off, and 86% had the right sign. So rev-vdW-DF2 missed our pass mark (0.2 eV and 25%, with differences under 50% off and 85% right in sign). RPBE met it. Trends between faces are barely tested. No measured case had a halogen, a precursor or a large ligand, or was on Mo or a silicide.", "A random 162 steps were searched again on PET-MAD alone, about three times as hard and from another seed. In rev-vdW-DF2 its top was over 0.1 eV lower (about 14% of a typical barrier) in 24, and that much higher in 11. Only 10 of the lower ones were converged saddles that lead to the products, and those were at most 0.5 eV lower.", "As a test of the program alone, VASP made r²SCAN+rVV10 single points on the same structures for 1099 steps of smaller fragments without spin. Its barriers differed from our DFT code's by a mean 0.004 eV (0.6% of their mean size), and by at most 0.03."], "outcome": "The top is a saddle that was converged on DFT's forces, with a negative curvature along its mode. DFT relaxations from its two sides gave the structures before and after it. Those could stop at 0.05 eV/Å, so either may be a shelf and no true minimum.", "top_above_the_reactants_eV": {"rev-vdW-DF2": 0.19, "r²SCAN+rVV10": 0.22, "optB88-vdW": 0.18, "RPBE": 0.17, "range": "0.05 eV, 26% of their mean size (0.04 eV without RPBE)"}, "reaction_energy_eV": {"rev-vdW-DF2": 0.13, "r²SCAN+rVV10": 0.17, "optB88-vdW": 0.16, "RPBE": 0.05, "range": "0.12 eV, 94% of their mean size (0.04 eV without RPBE)", "signs": "agree"}, "rates": {"about": "By transition-state theory, at kT/h over the highest in free energy of the top and the two sides, with no tunnelling, diffusion or count of equivalent paths. Where two fragments meet, a constant is per site, and is to be multiplied by both coverages. The adsorbate's atoms vibrate harmonically on a rigid slab, with imaginary modes and those under 50 cm⁻¹ raised to that, which understates the entropy of what is loosely bound.", "°C": [200, 300, 400], "forward": {"rev-vdW-DF2_zero_point_change_to_the_top_eV": 0.0, "rev-vdW-DF2_prefactor_over_the_top_at_300_°C_per_s": "3.7e+12", "log10_rate_constant_per_s": {"rev-vdW-DF2": [10.5, 10.9, 11.1], "r²SCAN+rVV10": [10.2, 10.6, 10.9], "optB88-vdW": [10.6, 11.0, 11.2], "RPBE": [10.8, 11.1, 11.3], "range": [0.6, 0.5, 0.4], "range_without_RPBE": [0.4, 0.4, 0.3]}}, "backward": {"rev-vdW-DF2_zero_point_change_to_the_top_eV": 0.01, "rev-vdW-DF2_prefactor_over_the_top_at_300_°C_per_s": "1.7e+12", "log10_rate_constant_per_s": {"rev-vdW-DF2": [11.5, 11.6, 11.7], "r²SCAN+rVV10": [11.6, 11.7, 11.8], "optB88-vdW": [11.9, 12.0, 12.0], "RPBE": [10.9, 11.1, 11.3], "range": [1.0, 0.9, 0.7], "range_without_RPBE": [0.4, 0.4, 0.3]}}}, "in_rev-vdW-DF2": {"apart": {"cyclo[CH(SiCl)CHCHCHCH]*": "Cl to 1 Hf; Si to 2 Hf and 1 Si; C to 1 Hf (×2)", "Cl*": "Cl to 1 Hf", "cyclo[CH(Si)CHCHCHCH]*": "Si to 3 Hf and 1 Si; C to 1 Hf"}, "along_the_path": {"before": {"eV_against_the_top_on_the_structures_mesh": 0.0, "parting_Cl1–Si2_Å": 2.4, "bonded": "Cl to 1 Hf; Si to 2 Hf and 1 Si; C to 1 Hf"}, "top": {"eV_against_the_top_on_the_structures_mesh": 0.0, "parting_Cl1–Si2_Å": 2.58, "bonded": "Cl to 1 Hf; Si to 3 Hf and 1 Si; C to 1 Hf"}, "after": {"eV_against_the_top_on_the_structures_mesh": -0.11, "parting_Cl1–Si2_Å": 3.56, "bonded": "Cl to 1 Hf; Si to 2 Hf and 1 Si; C to 1 Hf"}}, "at_the_top": {"bonds_to_the_slab_Å": {"Cl1–Hf(s)": [2.54], "Si2–Si(s)": [2.34], "Si2–Hf(s)": [2.56, 3.2, 3.37], "C5–Hf(s)": [2.83]}, "own_bonds_Å": {"Cl1–Si2": 2.58, "Si2–C3": 1.95, "C3–C5": 1.5, "C5–C7": 1.39, "C7–C9": 1.44, "C3–C11": 1.48, "C9–C11": 1.36}, "bader_charge_e": -0.69, "bader_charges_e": {"Cl1": -0.66, "Si2": 0.62, "C3": -0.57, "C5": -0.19, "C7": -0.09, "C9": -0.03, "C11": -0.04}, "work_function_eV": {"clean": 4.4, "with_it": 4.15}, "d_band_centre_of_the_bonded_atoms_when_clean_eV": 1.4, "largest_move_of_a_slab_atom_Å": 0.24, "wavenumbers_cm-1": "32i 52 77 82 104 134 143 211 225 255 265 432 556 671 707 748 796 811 863 900 908 934 981 1028 1061 1093 1192 1265 1367 1409 1515 2971 3090 3109 3119 3139", "structure_Å": "Cl1 0.00 0.00 2.30; Si2 1.32 2.05 1.46; C3 2.51 2.15 3.00; H4 1.90 2.55 3.83; C5 3.60 3.06 2.50; H6 3.51 4.14 2.42; C7 4.78 2.33 2.48; H8 5.76 2.73 2.26; C9 4.51 0.97 2.91; H10 5.25 0.18 2.93; C11 3.19 0.86 3.24; H12 2.68 -0.03 3.59; Hf(s) 0.03 -0.35 -0.21; Hf(s) 0.65 2.90 -0.85; Hf(s) 3.99 3.10 -0.30; Si(s) 2.46 0.77 -0.14"}}, "run_times": ["a search for a fragment's poses with the learned potential PET-MAD (60 atoms): 399 s on 16 vCPUs (Intel Xeon).", "a search for a step's saddles with the learned potential PET-MAD (60 atoms): 499 s on 16 vCPUs (AMD EPYC).", "rev-vdW-DF2 search for a saddle and its ends in our DFT code, with the learned potential PET-MAD choosing the steps, 2 runs (60 atoms): 428 to 1,825 s each on 16 vCPUs (Intel Xeon).", "rev-vdW-DF2 relaxation of a slab in our DFT code (48 atoms): 69 s on 16 vCPUs (Intel Xeon).", "rev-vdW-DF2 single point on a slab in our DFT code, with a search for lower electronic states, 3 runs (48 to 60 atoms): 25 to 300 s each on 16 vCPUs (AMD EPYC, Intel Xeon).", "r²SCAN+rVV10 single point on a slab in our DFT code, with a search for lower electronic states, 2 runs (48 to 60 atoms): 90 to 491 s each on 16 vCPUs (AMD EPYC, Intel Xeon).", "optB88-vdW single point on a slab in our DFT code, with a search for lower electronic states, 2 runs (48 to 60 atoms): 39 to 50 s each on 16 vCPUs (AMD EPYC).", "RPBE single point on a slab in our DFT code, with a search for lower electronic states, 2 runs (48 to 60 atoms): 24 to 59 s each on 16 vCPUs (AMD EPYC, Intel Xeon).", "searches for saddles and their ends with a learned potential, and not DFT (60 atoms): 26 s on one shared H100.", "rev-vdW-DF2 force constants of an adsorbate by finite differences in our DFT code, 2 runs (60 atoms): 386 to 558 s each on 16 vCPUs (AMD EPYC, Intel Xeon)."]}